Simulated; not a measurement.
{"formula": "ZnV2O6", "space_group": "C2/m", "property": "large polarons", "method": {"name": "r²SCAN, by Fröhlich's model and Feynman's solution of it, from the band masses, the Born charges and the vibrations at Γ", "program": "dft", "known_error": "In our tests on six simple semiconductors and halides, the electrons' coupling lay within 20% of the value that follows from measurements in five (listed by Devreese, arXiv:cond-mat/0004497) and was half of it in CuCl (whose measured phonon we took from memory), and holes, edges of d or f bands and compounds of Pb, Bi or Po weren't tested."}, "notes": ["Masses are in electron masses, at the polar phonons' energy from each band edge, and α is the Fröhlich coupling. The model leaves out short-range forces, which can trap a carrier whatever its α.", "Here k is in the reciprocal vectors of the cell that is given.", "The remaining notes are on the crystal's structure and ground state.", "A measured crystal that otherwise matches it is reported with a distortion to a lower symmetry, which the calculated one lacks.", "In our tests on thirteen oxides of pentavalent V, the gap in r²SCAN was from 13% narrower than the measured one to 30% wider, and more often wider."], "structure": {"cell": {"a": 9.264, "b": 3.478, "c": 6.633, "beta": 110.33}, "sites": [["Zn", "2a", 0, 0, 0], ["V", "4i", 0.1959, 0, 0.6607], ["O", "4i", 0.0379, 0, 0.7276], ["O", "4i", 0.3058, 0, 0.4324], ["O", "4i", 0.3458, 0, 0.8887]], "relaxed_in": "r²SCAN", "starting_structure": "a calculated one from the Alexandria database"}, "values": {"electron_frohlich_coupling": 3.49, "electron_polaron_binding_meV": 224, "electron_polaron_mass_m_e": 9.0, "hole_frohlich_coupling": 2.61, "hole_polaron_binding_meV": 173, "hole_polaron_mass_m_e": 2.8, "mean_longitudinal_polar_phonon_meV": 63}, "ground_state": {"method": "r²SCAN", "program": "dft", "energy_above_hull_meV_per_atom": 5, "magnetic_order": "none"}, "notes_on_the_results": {"notes": ["ε∞ is 5.31 and ε₀ is 18.9, and 1/ε∞ − 1/ε₀, as a mean over directions, is 0.132. The longitudinal polar modes that screen most lie between 21 and 120 meV. One mean stands for them only roughly.", "Electrons, at a point near k = (0.53, 0.38, −0.52): the conductivity mass is 3.6, and α uses ⟨√m⟩² = 2.8. Summed over the polar modes, α is 3.49, and with a mean phonon of 61 meV the length √(ħ/2mω) is 4.7 Å. The polaron is bound by 224 meV, and its mass is 9.0. With the band's anisotropy, the coupling adds to the polaron's mass, to first order, as α = 4.14 would in a round band. By direction and band, the masses run from about 1.2 to 7.7 or more, so one mass stands for them only roughly. So heavy a carrier, with so short a length, may really be a small polaron, which this model doesn't describe. Many carriers would lie further from the edge than the band was followed, so the conductivity mass and the polaron's mass are rough. At 0.53 Å⁻¹ from this edge the band is still within 0.03 eV of it, where even the heaviest fitted mass would put it 0.14 eV away. So the band is flatter along that way than the model takes it to be, or has another valley there, and these carriers' values are rough. Another valley at the zone-boundary point k = (0, 0, 0.5), 0.10 eV further from the gap, is left out.", "Holes, at the zone-boundary point k = (0.5, 0.5, −0.5): the conductivity mass is 1.5, and α uses ⟨√m⟩² = 1.6. Summed over the polar modes, α is 2.61, and with a mean phonon of 64 meV the length √(ħ/2mω) is 6.1 Å. The polaron is bound by 173 meV, and its mass is 2.8. With the band's anisotropy, the coupling adds to the polaron's mass, to first order, as α = 3.00 would in a round band. By direction and band, the masses run from about 0.90 to 4.7 or more, so one mass stands for them only roughly.", "Each band within 0.12 eV of an edge is calculated out to 0.4 Å⁻¹ from it, and interpolated smoothly between the calculated directions. The conductivity mass is from the carriers' mean squared speed in those bands, by Boltzmann's weights. Their kT is set to two fifths of the phonons' energy, so that a parabolic band's current would be carried at that energy.", "For the coupling and the range of masses, a band is taken as a parabola in each direction, which understates α and the polaron's mass where it flattens further out. Where it doesn't reach the phonons' energy, the parabola is fitted where it comes nearest to that, and is rough. In the coupling, a split-off band counts by its Boltzmann factor at 300 K, or is left out if it's over 0.04 eV away and flat in some direction. A polaron's mass is the conductivity mass times the factor that Feynman's whole solution gives for the ellipsoid that best fits its band."]}, "run_times": {"this_property": ["r²SCAN DFPT Γ-point phonons, permittivity and Born charges with their ground state (9 atoms, 144 k-points, further k-points of its own for the field's response): 22 s on 16 vCPUs (Intel Xeon).", "r²SCAN single point with band energies (9 atoms, 108 k-points, bands at 393 k-points): 15 s on 16 vCPUs (Intel Xeon).", "r²SCAN single point with band energies, 5 runs (9 atoms, 108 k-points): from 4 s (bands at 5 k-points) to 30 s (bands at 189 k-points) on 4 vCPUs (Intel Xeon), summing to 62 s.", "Together these used 14 vCPU-minutes."]}}